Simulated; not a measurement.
{"formula": "LaPd2Bi", "space_group": "Pmmn", "property": "relaxed structure and formation energy", "method": {"name": "r²SCAN", "program": "dft", "known_error": "On compounds other than oxides and halides in our tests, it missed measured formation enthalpies by 0.06 eV per atom and volumes by 1.6% on average. Its competing phases and elements may have used any of our builds. Put on one zero, their energies agreed within 0.13 meV per atom in nine of ten, but about one magnetic run in fifty ended in another state."}, "notes": ["A learned potential took the relaxation's first steps, and DFT finished it. No distortion of lower symmetry was looked for, except any that an order of spins or orbitals brings, so the crystal may be unstable against one.", "The values with spin–orbit coupling rest on a further run, with no atom moved. All the others leave it out. In our tests on four compounds of Pb, formation energies lay 0.12 eV per atom below measured enthalpies on average without the coupling, and 0.03 below with it.", "The hull is built from a list of measured and predicted phases of these elements, in the same method. Most of those were relaxed by a learned potential and then loosely by DFT, which in a few left the potential's cell as it was.", "In our tests the cohesive energies of 22 transition metals missed by 0.4 eV per atom on average, and a compound carries its elements' errors in proportion.", "Without spin–orbit coupling, which lowers free atoms of Tl, Pb, Bi and Po, the cohesive energy is too high.", "The states at the Fermi level are averaged over about 0.1 eV.", "The formation energy is relative to double hcp La, fcc Pd (ferromagnetic in r²SCAN, unlike the real metal; the moments lower that metal by about 10 meV per Pd atom) and rhombohedral Bi."], "values": {"formation_energy_eV_per_atom": -0.806, "energy_above_hull_meV_per_atom": 76, "cohesive_energy_eV_per_atom": 4.41, "band_gap_eV": 0.0, "states_at_fermi_level_per_eV_per_atom": 0.21, "unenhanced_sommerfeld_coefficient_mJ_per_K2_per_mol_of_atoms": 0.5, "density_g_per_cm3": 10.12, "volume_Å3_per_atom": 23.01, "magnetic_order": "none", "formation_energy_with_spin_orbit_eV_per_atom": -0.772, "band_gap_with_spin_orbit_eV": 0.0, "states_at_fermi_level_with_spin_orbit_per_eV_per_atom": 0.22, "dimensions_of_bonding": 3, "is_polar": false, "nearest_neighbours_Å": {"La–Pd": 2.87, "Pd–Bi": 2.89}, "neighbours": {"La": "8 Pd (2 at 2.87, 4 at 3.29 and 2 at 3.31 Å, the nearest two 64° apart) and 4 Bi (2 at 3.37 and 2 at 3.55 Å) [2 more Bi at 3.88 Å]", "Pd": "4 La (1 at 2.87, 2 at 3.29 and 1 at 3.31 Å), 3 Pd (2 at 2.89 and 1 at 3.05 Å) and 3 Bi (1 at 2.89 and 2 at 2.93 Å)", "Bi": "6 Pd (2 at 2.89 and 4 at 2.93 Å) and 4 La (2 at 3.37 and 2 at 3.55 Å) [2 more La at 3.88 Å]"}, "lowest_mixture_of_other_formulas": [{"formula": "LaPdBi", "space_group": "F-43m", "share_of_atoms": 0.562, "formation_energy_eV_per_atom": -1.103, "structure_is_from": "the Materials Project"}, {"formula": "La2Pd9Bi", "space_group": "Amm2", "share_of_atoms": 0.375, "formation_energy_eV_per_atom": -0.647, "structure_is_from": "our own calculations"}, {"formula": "PdBi", "space_group": "P6_3/mmc", "share_of_atoms": 0.062, "formation_energy_eV_per_atom": -0.298, "structure_is_from": "the Materials Project"}], "energy_above_that_mixture_meV_per_atom": 76}, "structure": {"origin_choice": 2, "cell": {"a": 4.861, "b": 7.058, "c": 5.366}, "sites": [["La", "2a", 0.25, 0.25, 0.1858], ["Pd", "4e", 0.25, 0.0341, 0.6387], ["Bi", "2b", 0.25, 0.75, 0.2504]], "relaxed_in": "r²SCAN", "before_relaxation": {"source": "a calculated one from the Alexandria database", "space_group": "Pmmn", "origin_choice": 2, "cell": {"a": 4.908, "b": 7.087, "c": 5.326}, "sites": [["La", "2a", 0.25, 0.25, 0.1916], ["Pd", "4e", 0.25, 0.0271, 0.6513], ["Bi", "2b", 0.25, 0.75, 0.2454]]}}, "notes_on_the_results": {"notes": ["Another structure of this formula, one built by analogy in space group Fm-3m, lies 53 meV per atom above the crystal.", "No lower state came from starting with parallel spins.", "Its electrons could fill whole bands, but these overlap the next by at least 1.37 eV."]}, "run_times": {"relaxation_and_ground_state": ["The learned potential PET-MAD, first guess at the structure, which DFT may not use (8 atoms): 18 s on 4 vCPUs (AMD EPYC).", "r²SCAN single point, 5 runs (8 atoms): from 8 s (180 k-points, light settings) to 27 s (480 k-points) on 4 vCPUs, summing to 79 s.", "r²SCAN relaxation, 2 runs (8 atoms): 10 s (200 k-points, 6 steps) and 45 s (480 k-points, 4 steps) on 16 vCPUs.", "r²SCAN single point with band energies (8 atoms, 240 k-points, bands at 215 k-points): 12 s on 16 vCPUs (AMD EPYC).", "r²SCAN single point with density of states (8 atoms, 96 k-points, 768-point k-mesh for the density of states): 22 s on 4 vCPUs (Intel Xeon).", "r²SCAN+SOC single point with density of states (8 atoms, 96 k-points, 768-point k-mesh for the density of states): 24 s on 16 vCPUs (AMD EPYC).", "Together these used 32 vCPU-minutes."]}}